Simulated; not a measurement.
{"formula": "Zn4Al", "space_group": "R-3m", "property": "relaxed structure and formation energy", "method": {"name": "r²SCAN", "program": "dft", "known_error": "On alloys and other crystals with few anions or none in our tests, it missed measured formation enthalpies by 0.05 eV per atom and volumes by 1.5% on average. Its competing phases and elements may have used any of our builds. Put on one zero, their energies agreed within 0.13 meV per atom in nine of ten, but about one magnetic run in fifty ended in another state."}, "notes": ["A learned potential took the relaxation's first steps, and DFT finished it. No distortion of lower symmetry was looked for, except any that an order of spins or orbitals brings, so the crystal may be unstable against one.", "The hull is built from a list of measured and predicted phases of these elements, in the same method. Most of those were relaxed by a learned potential and then loosely by DFT, which in a few left the potential's cell as it was.", "The states at the Fermi level are averaged over about 0.1 eV.", "A label such as Zn1 counts that element's sites, in the structure's order.", "The formation energy is relative to hcp Zn and fcc Al.", "Our list of phases has no other structure of this formula, so none was compared."], "structure": {"cell": {"a": 2.777, "c": 33.004}, "sites": [["Zn", "6c", 0, 0, 0.1996], ["Zn", "6c", 0, 0, 0.4013], ["Al", "3a", 0, 0, 0]], "relaxed_in": "r²SCAN", "before_relaxation": {"source": "a calculated one from the Alexandria database", "space_group": "R-3m", "cell": {"a": 2.816, "c": 33.759}, "sites": [["Zn", "6c", 0, 0, 0.2001], ["Zn", "6c", 0, 0, 0.4003], ["Al", "3a", 0, 0, 0]]}}, "values": {"formation_energy_eV_per_atom": 0.027, "energy_above_hull_meV_per_atom": 27, "cohesive_energy_eV_per_atom": 1.87, "band_gap_eV": 0.0, "states_at_fermi_level_per_eV_per_atom": 0.28, "unenhanced_sommerfeld_coefficient_mJ_per_K2_per_mol_of_atoms": 0.67, "density_g_per_cm3": 6.52, "volume_Å3_per_atom": 14.7, "magnetic_order": "none", "dimensions_of_bonding": 3, "is_polar": false, "nearest_neighbours_Å": {"Zn–Zn": 2.7, "Zn–Al": 2.76}, "neighbours": {"Zn1": "12 Zn (6 at 2.70 and 6 at 2.78 Å) [cuboctahedron]", "Zn2": "9 Zn (3 at 2.70 and 6 at 2.78 Å) and 3 Al at 2.76 Å [cuboctahedron]", "Al": "6 Zn at 2.76 Å and 6 Al at 2.78 Å [cuboctahedron]"}, "lowest_mixture_of_other_formulas": [{"formula": "Zn", "share_of_atoms": 0.8}, {"formula": "Al", "share_of_atoms": 0.2}], "energy_above_that_mixture_meV_per_atom": 27}, "notes_on_the_results": {"notes": ["The relaxed crystal is itself among the listed phases, one from Alexandria.", "No lower state came from starting with parallel spins."]}, "run_times": {"relaxation_and_ground_state": ["The learned potential PET-MAD, first guess at the structure, which DFT may not use (5 atoms): 13 s on 4 vCPUs (Intel Xeon).", "r²SCAN single point, 5 runs (5 atoms): from 5 s (578 k-points, spin-polarised, light settings) to 17 s (128 k-points, spin-polarised) on 4 vCPUs, summing to 44 s.", "r²SCAN relaxation, 2 runs (5 atoms): 4 s (675 k-points, 5 steps) and 20 s (1,568 k-points, 7 steps) on 4 vCPUs.", "r²SCAN single point with band energies (5 atoms, 675 k-points, bands at 315 k-points): 7 s on 4 vCPUs (Intel Xeon 6975P-C).", "Together these used 5.9 vCPU-minutes."]}}